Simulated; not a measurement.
{"formula": "Mg3Ni2Ga", "space_group": "Fd-3m", "property": "phonon spectrum", "method": {"name": "harmonic phonons by finite displacements in r²SCAN", "program": "The DFT code for the forces and phonopy 4.13 for the interpolation, with our own scripts for the force constants and sums", "known_error": "In our tests on crystals that r²SCAN makes metals without moments, the entropy at 298 K was typically 2% from the measured one and at worst 13% too low (13 crystals), the highest optical frequency at Γ, without any longitudinal shift, typically 4% and at worst 14% (14), and the zone's boundary wasn't tested."}, "notes": ["The force constants are from frozen waves at 3 distinct wavevectors, on a superlattice that is at least 16 Å across.", "The electrons are smeared by 0.15 eV, which weakens any anomaly that comes from the Fermi surface.", "The sums over the modes are given whether or not the crystal survives to each temperature, and leave out anharmonicity, thermal expansion and the electrons' part.", "The k-points can move a metal's low modes far: in our tests a denser mesh raised one by half in one metal, and made a large imaginary one real in another.", "An instability that the Fermi surface causes between the calculated wavevectors could be missed, as could a weak one to a uniform strain.", "The Debye temperature is that of a Debye spectrum with the same mean frequency, and can lie far from the usual one, which rests on the sound waves.", "The dispersion's lines are in the reciprocal axes of the conventional cell, and run from Γ up to the wave that doubles the primitive cell. A point with * is interpolated, which is least sure for the lowest branches, and can make a real mode imaginary."], "structure": {"origin_choice": 2, "cell": {"a": 11.414}, "sites": [["Mg", "48f", 0.4293, 0.125, 0.125], ["Ni", "32e", 0.2057, 0.2057, 0.2057], ["Ga", "16c", 0, 0, 0]], "relaxed_in": "r²SCAN", "starting_structure": "a measured one from the Crystallography Open Database"}, "values": {"has_imaginary_modes": false, "highest_frequency_cm-1": 315, "optical_frequencies_at_gamma_cm-1": [116, 116, 120, 120, 120, 125, 125, 125, 139, 139, 139, 154, 156, 156, 156, 161, 161, 162, 162, 162, 172, 172, 172, 177, 177, 177, 184, 184, 184, 186, 186, 188, 188, 194, 194, 194, 200, 202, 202, 202, 230, 230, 233, 233, 233, 234, 234, 234, 235, 246, 246, 246, 256, 256, 256, 257, 264, 264, 264, 270, 276, 276, 276, 302, 302, 302, 302, 302, 302], "frequencies_at_zone_boundary_cm-1": {"L": [73, 73, 95, 95, 111, 116, 117, 119, 119, 125, 125, 144, 144, 147, 149, 149, 150, 150, 150, 153, 164, 166, 171, 171, 171, 171, 174, 178, 178, 185, 185, 185, 185, 186, 189, 191, 194, 194, 200, 200, 201, 201, 206, 211, 211, 217, 217, 220, 220, 234, 234, 237, 240, 240, 247, 252, 256, 256, 262, 266, 276, 277, 277, 288, 290, 290, 293, 293, 298, 299, 299, 302], "X": [83, 83, 87, 87, 112, 112, 112, 112, 118, 118, 140, 140, 141, 141, 147, 147, 148, 148, 156, 156, 160, 160, 172, 172, 176, 176, 179, 179, 181, 181, 184, 184, 186, 186, 190, 190, 191, 191, 198, 198, 202, 202, 203, 203, 210, 210, 226, 226, 228, 228, 244, 244, 249, 249, 254, 254, 256, 256, 261, 261, 265, 265, 267, 267, 277, 277, 285, 285, 307, 307, 315, 315]}, "dispersion_cm-1": {"(ζ, 0, 0)": {"ζ = 0": [0, 0, 0, 116, 116, 120, 120, 120, 125, 125, 125, 139, 139, 139, 154, 156, 156, 156, 161, 161, 162, 162, 162, 172, 172, 172, 177, 177, 177, 184, 184, 184, 186, 186, 188, 188, 194, 194, 194, 200, 202, 202, 202, 230, 230, 233, 233, 233, 234, 234, 234, 235, 246, 246, 246, 255, 255, 255, 257, 264, 264, 264, 270, 276, 276, 276, 302, 302, 302, 302, 302, 302], "ζ = 1/2*": [46, 46, 81, 111, 111, 114, 116, 119, 120, 120, 131, 141, 141, 144, 148, 151, 151, 152, 157, 158, 158, 162, 167, 172, 172, 176, 176, 178, 178, 181, 182, 184, 184, 189, 192, 192, 192, 194, 194, 198, 200, 202, 202, 214, 214, 218, 225, 232, 232, 237, 242, 243, 245, 251, 251, 252, 255, 255, 256, 258, 260, 260, 271, 277, 288, 288, 288, 292, 305, 305, 307, 307], "ζ = 1": [83, 83, 87, 87, 112, 112, 112, 112, 118, 118, 140, 140, 141, 141, 147, 147, 148, 148, 156, 156, 160, 160, 172, 172, 176, 176, 179, 179, 181, 181, 184, 184, 186, 186, 190, 190, 191, 191, 198, 198, 202, 202, 203, 203, 210, 210, 226, 226, 228, 228, 244, 244, 249, 249, 254, 254, 256, 256, 261, 261, 265, 265, 267, 267, 277, 277, 285, 285, 307, 307, 315, 315]}, "(ζ, ζ, 0)": {"ζ = 0": [0, 0, 0, 116, 116, 120, 120, 120, 125, 125, 125, 139, 139, 139, 154, 156, 156, 156, 161, 161, 162, 162, 162, 172, 172, 172, 177, 177, 177, 184, 184, 184, 186, 186, 188, 188, 194, 194, 194, 200, 202, 202, 202, 230, 230, 233, 233, 233, 234, 234, 234, 235, 246, 246, 246, 255, 255, 255, 257, 264, 264, 264, 270, 276, 276, 276, 302, 302, 302, 302, 302, 302], "ζ = 1/2*": [64, 70, 98, 102, 105, 113, 113, 119, 120, 124, 129, 144, 144, 145, 147, 149, 150, 151, 153, 154, 161, 162, 167, 173, 175, 175, 176, 179, 179, 181, 183, 184, 185, 190, 190, 191, 193, 195, 197, 199, 200, 200, 205, 213, 213, 215, 220, 222, 227, 228, 234, 234, 248, 253, 254, 254, 256, 257, 258, 259, 264, 265, 275, 285, 285, 289, 291, 296, 299, 299, 307, 308], "ζ = 1": [83, 83, 87, 87, 112, 112, 112, 112, 118, 118, 140, 140, 141, 141, 147, 147, 148, 148, 156, 156, 160, 160, 172, 172, 176, 176, 179, 179, 181, 181, 184, 184, 186, 186, 190, 190, 191, 191, 198, 198, 202, 202, 203, 203, 210, 210, 226, 226, 228, 228, 244, 244, 249, 249, 254, 254, 256, 256, 261, 261, 265, 265, 267, 267, 277, 277, 285, 285, 307, 307, 315, 315]}, "(ζ, ζ, ζ)": {"ζ = 0": [0, 0, 0, 116, 116, 120, 120, 120, 125, 125, 125, 139, 139, 139, 154, 156, 156, 156, 161, 161, 162, 162, 162, 172, 172, 172, 177, 177, 177, 184, 184, 184, 186, 186, 188, 188, 194, 194, 194, 200, 202, 202, 202, 230, 230, 233, 233, 233, 234, 234, 234, 235, 246, 246, 246, 255, 255, 255, 257, 264, 264, 264, 270, 276, 276, 276, 302, 302, 302, 302, 302, 302], "ζ = 1/4*": [44, 44, 69, 110, 110, 118, 119, 119, 124, 124, 124, 143, 143, 143, 152, 152, 153, 153, 153, 154, 164, 165, 165, 167, 171, 174, 174, 179, 179, 183, 183, 186, 186, 187, 189, 189, 191, 196, 196, 198, 201, 201, 203, 220, 221, 221, 229, 230, 230, 235, 235, 239, 242, 244, 244, 254, 256, 256, 261, 262, 267, 267, 267, 284, 284, 291, 297, 297, 297, 303, 303, 303], "ζ = 1/2": [73, 73, 95, 95, 111, 116, 117, 119, 119, 125, 125, 144, 144, 147, 149, 149, 150, 150, 150, 153, 164, 166, 171, 171, 171, 171, 174, 178, 178, 185, 185, 185, 185, 186, 189, 191, 194, 194, 200, 200, 201, 201, 206, 211, 211, 217, 217, 220, 220, 234, 234, 237, 240, 240, 247, 252, 256, 256, 262, 266, 276, 277, 277, 288, 290, 290, 293, 293, 298, 299, 299, 302]}}, "density_of_states": {"bin_width_cm-1": 20, "percent_of_modes": [0, 0, 1, 2, 3, 7, 4, 13, 11, 16, 9, 7, 10, 7, 6, 5]}, "mean_frequency_cm-1": 198, "mean_frequency_by_element_cm-1": {"Mg": 228, "Ni": 167, "Ga": 168}, "debye_temperature_of_the_mean_frequency_K": 379, "widest_gap_cm-1": 0, "zero_point_energy_meV_per_atom": 36.8, "vibrational_free_energy_meV_per_atom": {"50 K": 37, "100 K": 34, "200 K": 20, "298 K": -5, "600 K": -123, "1000 K": -338}, "vibrational_entropy_J_per_K_mol_atoms": {"50 K": 1.5, "100 K": 7.5, "200 K": 19.7, "298 K": 28.5, "600 K": 45.2, "1000 K": 57.8}, "isochoric_heat_capacity_J_per_K_mol_atoms": {"50 K": 4.3, "100 K": 13.5, "200 K": 20.9, "298 K": 23.0, "600 K": 24.4, "1000 K": 24.8}, "isochoric_specific_heat_at_298_K_J_per_g_K": 0.531, "mean_on_site_force_constant_N_per_m": {"Mg": 79, "Ni": 103, "Ga": 132}, "rms_displacement_along_one_axis_at_298_K_Å": {"Mg": 0.091, "Ni": 0.08, "Ga": 0.079}, "rms_displacement_along_one_axis_at_0_K_Å": {"Mg": 0.057, "Ni": 0.044, "Ga": 0.041}}, "ground_state": {"method": "r²SCAN", "program": "dft", "energy_above_hull_meV_per_atom": 0, "magnetic_order": "none"}, "notes_on_the_results": {"notes": ["The zone's boundary is listed only where a wave doubles the cell. The softest mode there has 52% of its kinetic energy on Ni, 35% on Ga and 13% on Mg, and moves the atoms mostly across the wavevector. Ga moves furthest.", "The spectrum has no gap wider than 6 cm⁻¹."]}, "run_times": {"this_property": ["r²SCAN single point (24 atoms, 6×6×6 k-mesh): 41 s on 4 vCPUs (Intel Xeon).", "r²SCAN single point, 21 runs: from 49 s (24 atoms, 6×6×6 k-mesh) to 5.2 min (48 atoms, 108 k-points) on 16 vCPUs, summing to 61 min.", "phonopy, phonon spectrum and thermal properties from given force constants (24 atoms): 3 s on 4 vCPUs (Intel Xeon).", "phonopy, phonon density of states from given force constants (24 atoms): 2 s on 4 vCPUs (Intel Xeon).", "phonopy, phonon dispersion from given force constants (24 atoms): 1 s on 4 vCPUs (Intel Xeon).", "Together these used 16 vCPU-hours."]}}